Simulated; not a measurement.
{"formula": "VFeIrGa", "space_group": "F-43m", "property": "orbital make-up of the electronic states", "method": {"name": "r²SCAN, with Löwdin's projections of the states", "program": "our DFT code", "known_error": "In our tests on 61 crystals, our DFT code and VASP agreed within 0.05 eV on a centre and 1 point on a share nine times in ten, but another choice of orbitals often changes a share by 10 to 60% of itself, and typically moves a centre by 0.1 eV, or by 0.3 for an early metal's d and 0.7 for a metal's p."}, "notes": ["Our DFT code projects the states on free atoms' orbitals, made orthogonal by Löwdin's method, and our own script averages over energy, so counts and shares are approximate.", "A shell's centre is the mean energy of the middle 80% of its filled states, over all its element's atoms, and its marks are the means around their 10% and 90% points. Its count includes its share of the bonds, so a formally empty shell has one too.", "Energies are from the Fermi level, and states are counted down to −12 eV, or −17 for V 3d, Ga 4s and Ga 4p. A shell may have gaps between its marks, so its centre is a mean and needn't be a level. Weight in a distant band can pull a mark far out, and the centre too.", "Densities of states are of both spins, and are converged to about 5%, except beside narrow peaks and in dips. Those at the Fermi level are averaged over about 0.1 eV, so beside a steep edge they take in its tail.", "The rest of the states lies in shells that aren't named, such as most elements' outer s, or in no orbital, as between the atoms. Most metals' empty p shells aren't projected on, so their neighbours' counts and shares take in part of that weight.", "These states are calculated without spin–orbit coupling, which would split Ir 5d.", "The remaining notes are on the crystal's structure and ground state.", "r²SCAN puts the magnetic metals Cr, Fe and Co too low in energy beside many of their compounds, so one that has been made can seem unstable, most of all where that element is among its competing phases.", "r²SCAN can give a metal moments that are too large, or that the real one lacks, and can choose the wrong order."], "caution": "The crystal's structure or ground state is in some doubt; see the notes after the results.", "values": {"filled_shells": {"V 3d": {"electrons_per_atom": 3.8, "centre_eV": -2.57, "lower_mark_eV": -5.3, "upper_mark_eV": -0.7}, "Fe 3d": {"electrons_per_atom": 6.8, "centre_eV": -2.32, "lower_mark_eV": -4.5, "upper_mark_eV": -0.6}, "Ir 5d": {"electrons_per_atom": 8.0, "centre_eV": -3.77, "lower_mark_eV": -5.6, "upper_mark_eV": -1.6}, "Ga 4s": {"electrons_per_atom": 1.2, "centre_eV": -8.16, "lower_mark_eV": -9.9, "upper_mark_eV": -3.3}, "Ga 4p": {"electrons_per_atom": 2.7, "centre_eV": -4.27, "lower_mark_eV": -6.8, "upper_mark_eV": -1.3}}, "states_at_the_fermi_level_per_eV_per_atom": 0.37, "mean_states_per_eV_per_atom_in_ranges_from_the_fermi_level": {"−1.5 to 0 eV": 0.75, "−0.3 to 0 eV": 0.54, "0 to 0.3 eV": 0.38, "0 to 1.5 eV": 1.03}, "shares_at_the_fermi_level_percent": {"Fe 3d": 35, "V 3d": 33, "Ir 5d": 18, "Ga 4p": 8, "Ga 4s": 1, "the rest": 5}, "states_at_the_fermi_level_per_eV_per_atom_of_its_element": {"V 3d": 0.5, "Fe 3d": 0.52, "Ir 5d": 0.27, "Ga 4s": 0.011, "Ga 4p": 0.12}}, "structure": {"cell": {"a": 5.95}, "sites": [["V", "4a", 0, 0, 0], ["Fe", "4c", 0.25, 0.25, 0.25], ["Ir", "4d", 0.75, 0.75, 0.75], ["Ga", "4b", 0.5, 0.5, 0.5]], "relaxed_in": "r²SCAN", "starting_structure": "a calculated one from the Open Quantum Materials Database"}, "ground_state": {"method": "r²SCAN", "program": "our DFT code", "energy_above_hull_meV_per_atom": 14, "magnetic_order": "antiferromagnetic"}, "notes_on_the_results": {"notes": ["Within 1.5 eV of the Fermi level the density of states, per eV and atom and averaged over about 0.1 eV, is highest (1.73) at +1.35 eV. Within 1.5 eV of the Fermi level it is lowest (0.36) at +0.05 eV.", "The remaining notes are on the crystal's structure and ground state.", "In its magnetic order, a distortion strains the crystal by up to 2.2%, which is averaged out in the structure that is given."]}, "run_times": {"this_property": ["Our DFT code, r²SCAN single point with density of states (8 atoms, 486 k-points, 2,816-point k-mesh for the density of states, spin-polarised): 54 s on 16 vCPUs (AMD EPYC)."]}}